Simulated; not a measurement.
{"formula": "Ca2Mg5Ag4", "space_group": "Fmmm", "property": "plasma frequency and Fermi velocity", "method": {"name": "r²SCAN", "program": "The DFT code and BoltzTraP2 26.3.1", "known_error": "In our tests on 28 metals, its plasma frequencies missed the measured ones by 13% in the median and were mostly too high, most of all in the magnets Fe and FeSn, at 1.7 and 2.6 times the measured."}, "notes": ["BoltzTraP2 interpolated the bands from 6873 irreducible k-points. The sums over the Fermi surface are at 300 K, without spin–orbit coupling. The plasma frequency is Drude's, unscreened. All electrons are taken to have one mean free path λ, which isn't calculated. Correlations that make electrons heavier are left out."], "structure": {"cell": {"a": 5.966, "b": 9.749, "c": 17.772}, "sites": [["Ca", "8i", 0, 0, 0.3711], ["Mg", "4a", 0, 0, 0], ["Mg", "8e", 0.25, 0.25, 0], ["Mg", "8f", 0.25, 0.25, 0.25], ["Ag", "16m", 0, 0.1563, 0.1292]], "relaxed_in": "r²SCAN", "starting_structure": "a calculated one from the Alexandria database"}, "values": {"plasma_frequency_eV": 4.97, "rms_fermi_velocity_1e5_m_per_s": 6.79, "resistivity_times_mean_free_path_1e-16_ohm_m2": 14.7, "lowest_plasma_frequency_eV": 4.53, "highest_plasma_frequency_eV": 5.75, "resistivity_times_mean_free_path_along_best_axis_1e-16_ohm_m2": 11.4, "resistivity_times_mean_free_path_along_worst_axis_1e-16_ohm_m2": 17.5}, "ground_state": {"method": "r²SCAN", "program": "dft", "energy_above_hull_meV_per_atom": 97, "magnetic_order": "none"}, "notes_on_the_results": {"notes": ["The plasma frequency is 5.75 eV along c, 4.54 along a and 4.53 along b, with a root mean square of 4.97. On their own k-mesh, these sums have 0.48 states per eV and atom at the Fermi level.", "The resistivity times λ is 11.4 × 10⁻¹⁶ Ω m² along c, 17.0 along a and 17.5 along b, with a harmonic mean of 14.7."]}, "run_times": {"this_property": ["r²SCAN single point with band energies, 17 runs (11 atoms, 192 k-points): from 10 s (bands at 60 k-points) to 76 s (bands at 1,145 k-points) on 16 vCPUs, summing to 7.9 min.", "BoltzTraP2, band interpolation and Boltzmann transport, 5 runs (11 atoms): from 5 s (6 bands, 60 irreducible k-points) to 34 s (7 bands, 2,392 irreducible k-points) on 4 vCPUs (Intel Xeon), summing to 68 s.", "BoltzTraP2, band interpolation and Boltzmann transport (11 atoms, 7 bands, 6,873 irreducible k-points): 2.6 min on 32 vCPUs (AMD EPYC).", "Together these used 3.6 vCPU-hours."]}}